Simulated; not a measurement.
{"formula": "La2O3", "space_group": "Ia-3", "property": "relaxed structure and ground state", "method": {"name": "vdW-DF-cx", "program": "VASP 6.6.1", "in_general": "The crystal is relaxed with density functional theory in VASP, a plane-wave PAW code, using vdW-DF-cx, a nonlocal van der Waals functional, with spin. DFT starts from a learned potential's guess (PET-MAD or PET-OMat) where that lies near the starting structure, and from the starting structure too where the guess goes far. A few collinear magnetic orders are tried wherever a moment survives, and the relaxation keeps the starting symmetry unless such an order lowers it. All this is at 0 K, for perfectly ordered crystals, without zero-point energy, spin–orbit coupling or a Hubbard U. VASP gives the energies, forces and stresses, and our own optimiser moves the atoms and the cell, with the stress corrected for the finite cutoff."}, "values": {"volume_Å3_per_atom": 18.06, "density_g_per_cm3": 5.99, "formation_energy_eV_per_atom": -3.519, "band_gap_eV": 3.47, "least_direct_gap_eV": 3.64, "magnetic_order": "none"}, "structure": {"cell": {"a": 11.304}, "sites": [["La", "8a", 0, 0, 0], ["La", "24d", 0.2789, 0, 0.25], ["O", "48e", 0.1021, 0.1392, 0.6285]], "relaxed_in": "vdW-DF-cx", "starting_structure": "a calculated one from the Materials Project", "before_relaxation": {"space_group": "Ia-3", "cell": {"a": 11.36}, "sites": [["La", "8a", 0, 0, 0], ["La", "24d", 0.2785, 0, 0.25], ["O", "48e", 0.1021, 0.1395, 0.6283]]}}, "measured": ["Measured at an unlisted temperature: a = 11.420 Å (Bommer, Zeitschrift für anorganische und allgemeine Chemie 241, 273, 1939; COD 1537842). Cells that old were often given in kX units, and so may be 0.2% too short. The relaxed volume is 3.0% smaller. Only the cell is compared, since that entry's coordinates are uncertain."], "notes_on_the_results": {"notes": ["Relaxed La₂O₃: space group Ia-3, 40 atoms in the primitive cell, 18.06 Å³ per atom, 5.99 g/cm³", "Neighbours: La1 has 6 O at 2.43 Å [LaO₆ octahedron, angles 78 to 102°]. La2 has 6 O (2 at 2.40, 2 at 2.41 and 2 at 2.48 Å). O has 4 La at 2.40 to 2.48 Å. The shortest La–La distance is 3.77 Å.", "Formation energy: −3.519 eV per atom, from double hcp La (space group P6_3/mmc) and O₂ molecules.", "Magnetism: no moments survive from a start with parallel spins.", "Band gap (vdW-DF-cx): 3.47 eV, indirect, from H to Γ. The least direct gap is 3.64 eV, at Γ."]}, "run_times": {"this_calculation": ["The learned potential PET-MAD, first guess at the structure, which DFT may not use (40 atoms): 15 s on 4 vCPUs (AMD EPYC).", "VASP, vdW-DF-cx single point, 2 runs (40 atoms): 4.2 min (3×3×3 k-mesh) and 4.8 min (2×2×2 k-mesh, spin-polarised, light settings) on 32 vCPUs (AMD EPYC).", "The learned potential PET-OMat, finite-difference Hessian to precondition DFT's relaxation (40 atoms): 14 s on 4 vCPUs (AMD EPYC).", "VASP, vdW-DF-cx relaxation (40 atoms, 2×2×2 k-mesh, 3 steps): 8.0 min on 32 vCPUs (AMD EPYC).", "VASP, vdW-DF-cx single point with band energies (40 atoms, 3×3×3 k-mesh, bands at 50 k-points): 38 min on 32 vCPUs (AMD EPYC).", "Together these used 29 vCPU-hours."]}}